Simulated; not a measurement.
{"material": "Zn(0001) on SrMoO₄(001) (scheelite structure)", "family": "metal films on oxides and halides", "design": {"metal": "Zn(0001)", "substrate": "SrMoO4(001)"}, "interface": "Zn(0001) on SrMoO₄(001) (scheelite structure)", "metal_structure": "hcp", "model": "A clean film on a clean face, at 0 K. It is strained to a common cell with at least six of its atoms to a layer, and never to a smaller one or a multiple of that, even where the two lattices match, so it usually meets the face at many different sites. The work of adhesion is the work to part them, or twice the metal's surface energy if that is less. The contact angle follows from it by the Young–Dupré equation.", "method": "r²SCAN+rVV10 with PAW at 450 eV, in the DFT code. The learned potential PET-MAD searched for the face's reconstruction and the film's placing, and DFT relaxed the lowest that it found, with the ceramic's lower half held and the film's outer layers rigid. There is no dipole correction. Each material's crystal and surface energy, and an insulator's band edges, were calculated once beforehand, and aren't among this design's timed runs.", "check_against_measurements": {"summary": "The work of adhesion was compared with published wetting, mostly read at second hand (Harding 1970, Ogino 1973, Li 1992, Gladkikh 2015, and others). Nearly all is of liquid drops, whose works were divided by 0.78, the median ratio of the liquids' measured tensions to the calculated surface energies. On 46 pairs, changes were 0.73 J/m² off, against 0.84 for predicting none, but changes of substrate alone were no better than predicting none, and Fe, Co and Ni on silica came out about 1 J/m² too low. So the least change is supported only for a change of metal. A single contact angle, fitted to all pairs, does better, at 0.60. Pairs that reacted in the laboratory were left out, though some are allowed here, such as Ti on MgO. The angle was not scored, and the height and the barrier are unchecked. Three pairs that were found later, on Y₂O₃ and BaTiO₃, were missed by 0.4 to 0.6 J/m², and leave those figures nearly as they are. Only 16 of the listed crystals were compared, so the rest are unchecked, as are films of Sb, Bi and compounds.", "properties": {"work of adhesion": {"bar": "missed, with an error in a change of 0.73 J/m² where at most 0.45 was allowed, and 73% of signs right where 80% were needed", "least_change_taken_as_resolved": "0.8 J/m²"}}, "failed": {"a work of adhesion's change between two substrates": "an error in a change of 0.68 J/m², against a bar of 0.45 and 0.60 for predicting no change"}}, "warnings": ["A barrier below about 1 eV may be no barrier at all, since r²SCAN's Fermi level stops near its own conduction edge, which lies up to 0.8 eV below HSE06's.", "There is no Hubbard U, and no spin unless the metal is a magnet, so electrons that pass to the oxide's cations are poorly described."], "work_of_adhesion_J_per_m2": 0.4, "work_to_part_J_per_m2": 0.4, "work_to_part_before_sides_relax_J_per_m2": 0.48, "work_to_part_by_PET_MAD_J_per_m2": 0.31, "given_back_as_sides_relax_J_per_m2": {"film": 0.05, "ceramic": 0.03}, "contact_angle_degrees": 108, "metal_surface_energy_J_per_m2": 0.58, "ceramic_surface_energy_mean_of_both_faces_J_per_m2": 0.67, "first_layer_above_highest_ceramic_atom_angstrom": 2.62, "first_layer_to_nearest_ceramic_atom": {"Zn–O": {"least_angstrom": 2.32, "mean_angstrom": 3.11, "film_atoms": 15, "film_atoms_near_the_least": 3, "near_means_within_angstrom": 0.35}, "Zn–Sr": {"least_angstrom": 3.71, "mean_angstrom": 4.14, "film_atoms": 15, "film_atoms_near_the_least": 7, "near_means_within_angstrom": 0.35}, "Zn–Mo": {"least_angstrom": 3.64, "mean_angstrom": 4.28, "film_atoms": 15, "film_atoms_near_the_least": 5, "near_means_within_angstrom": 0.35}}, "in_the_top_angstrom_of_a_cell_of_the_bare_face": "2 O, 1 Sr and 1 Mo", "area_angstrom2": 87.0, "film_principal_strains": [0.0078, -0.0302], "angle_as_laid_between_film_shortest_in_plane_bond_and_face_shortest_repeat_degrees": 15.9, "k_mesh": [4, 2, 1], "electron_barrier_with_HSE06_edges_eV": 0.91, "ceramic_HSE06_gap_on_its_mesh_eV": 5.23, "barrier_range_over_the_middle_atoms_eV": 0.21, "barrier_definition": "The bulk's HSE06 conduction edge, lined up on the electrostatic potential at the slab's middle atoms, less the slab's r²SCAN+rVV10 Fermi level. The range is the span of those atoms' line-ups. That span is between single sites of a thin, relaxed slab, and isn't the mean's error. In 173 test designs the innermost atoms alone moved the mean by at most about 0.25 eV.", "bulk_HSE06_and_r2SCAN_edges_seconds_on_16_CPUs": 236, "crystals": ["SrMoO₄ is indexed in I41/a, with a = 5.385 Å, c = 11.894 Å, as DFT relaxed it. It started from the Crystallography Open Database's entry 4001303, which PET-MAD relaxed first."], "structure_relaxed_by_PET_MAD": {"cell_angstrom": [[5.385, 5.385, 0.0], [-10.769, 5.385, 0.0], [0.0, 0.0, 31.862]], "elements": ["O", "O", "O", "O", "O", "O", "Sr", "Sr", "Sr", "Mo", "Mo", "Mo", "O", "O", "O", "O", "O", "O", "O", "O", "O", "O", "O", "O", "Sr", "Sr", "Sr", "Mo", "Mo", "Mo", "O", "O", "O", "O", "O", "O", "O", "O", "O", "O", "O", "O", "Sr", "Sr", "Sr", "Mo", "Mo", "Mo", "O", "O", "O", "O", "O", "O", "O", "O", "O", "O", "O", "O", "Sr", "Sr", "Sr", "Mo", "Mo", "Mo", "O", "O", "O", "O", "O", "O", "Zn", "Zn", "Zn", "Zn", "Zn", "Zn", "Zn", "Zn", "Zn", "Zn", "Zn", "Zn", "Zn", "Zn", "Zn", "Zn", "Zn", "Zn", "Zn", "Zn", "Zn", "Zn", "Zn", "Zn", "Zn", "Zn", "Zn", "Zn", "Zn", "Zn", "Zn", "Zn", "Zn", "Zn", "Zn", "Zn", "Zn", "Zn", "Zn", "Zn", "Zn", "Zn", "Zn", "Zn", "Zn", "Zn", "Zn", "Zn", "Zn", "Zn", "Zn", "Zn", "Zn", "Zn", "Zn", "Zn", "Zn", "Zn", "Zn", "Zn"], "positions_angstrom": [[-4.56, 9.26, 5.501], [0.824, 3.875, 5.501], [-4.56, 3.875, 5.501], [-0.823, 6.898, 5.5], [-6.207, 6.898, 5.5], [-0.823, 1.513, 5.5], [-8.075, 5.385, 6.461], [2.694, 5.385, 6.461], [-2.69, 5.385, 6.461], [-5.383, 8.078, 6.497], [0.002, 2.693, 6.497], [-5.383, 2.693, 6.497], [-6.678, 3.539, 7.417], [-6.678, 8.924, 7.417], [-1.293, 3.539, 7.417], [-4.088, 7.231, 7.415], [1.297, 1.846, 7.415], [1.297, 7.231, 7.415], [-1.266, 6.171, 8.418], [-6.651, 6.171, 8.418], [-1.266, 0.786, 8.418], [-4.116, 9.984, 8.419], [1.269, 4.599, 8.419], [-4.116, 4.599, 8.419], [-2.692, 8.077, 9.389], [-8.076, 8.077, 9.389], [-2.692, 2.692, 9.389], [-5.384, 5.384, 9.388], [-5.384, 10.769, 9.388], [0.001, 5.384, 9.388], [-6.14, 4.112, 10.367], [-6.14, 9.497, 10.367], [-0.756, 4.112, 10.367], [-4.629, 6.657, 10.367], [0.756, 1.272, 10.367], [0.756, 6.657, 10.367], [-1.919, 6.652, 11.442], [-7.318, 6.646, 11.493], [-1.945, 1.25, 11.457], [-3.438, 9.504, 11.497], [1.924, 4.118, 11.448], [-3.445, 4.119, 11.447], [-5.379, 8.078, 12.358], [-0.015, 2.675, 12.335], [0.01, 8.084, 12.346], [-2.681, 5.388, 12.409], [-8.068, 5.383, 12.473], [2.68, 5.372, 12.43], [-3.942, 6.188, 13.39], [-9.333, 6.184, 13.452], [1.427, 6.175, 13.42], [-6.8, 4.59, 13.457], [3.941, 4.565, 13.411], [-1.435, 4.587, 13.405], [-3.947, 8.921, 14.487], [1.339, 3.491, 14.364], [-3.999, 3.489, 14.448], [-1.347, 7.274, 14.409], [-6.779, 7.26, 14.463], [-1.386, 1.85, 14.409], [-5.289, 5.442, 15.351], [-10.86, 5.309, 15.377], [-0.005, 5.371, 15.344], [-2.593, 8.133, 15.346], [-8.185, 7.995, 15.286], [-2.675, 2.675, 15.32], [-3.358, 6.919, 16.35], [-9.004, 6.796, 16.27], [1.95, 6.821, 16.378], [-7.108, 3.925, 16.393], [3.281, 3.828, 16.4], [-1.88, 3.875, 16.316], [-5.532, 8.53, 19.207], [-3.73, 10.316, 19.189], [-6.281, 11.065, 19.203], [-8.74, 11.827, 18.456], [-11.266, 12.482, 19.163], [-13.789, 13.19, 19.198], [-1.928, 12.107, 19.117], [-4.414, 12.861, 19.04], [-6.964, 13.561, 19.182], [-9.51, 14.281, 19.151], [-12.054, 14.951, 18.457], [-7.967, 9.264, 18.489], [-5.077, 15.379, 19.118], [-7.671, 16.057, 19.095], [-10.24, 16.74, 19.099], [-4.057, 8.872, 21.631], [-2.248, 10.646, 21.53], [-4.775, 11.394, 21.568], [-7.295, 12.1, 21.604], [-9.793, 12.803, 21.478], [-12.309, 13.531, 21.59], [-0.484, 12.456, 21.551], [-2.982, 13.186, 21.587], [-5.474, 13.902, 21.495], [-8.01, 14.606, 21.594], [-10.533, 15.324, 21.595], [-6.595, 9.596, 21.525], [-9.072, 10.307, 21.585], [-11.584, 11.015, 21.568], [-8.733, 17.114, 21.548], [-5.477, 8.495, 23.991], [-3.682, 10.29, 23.991], [-6.195, 11.008, 23.991], [-8.708, 11.726, 23.991], [-11.22, 12.444, 23.991], [-13.733, 13.162, 23.991], [-1.887, 12.085, 23.991], [-4.4, 12.803, 23.991], [-6.913, 13.521, 23.991], [-9.426, 14.239, 23.991], [-11.938, 14.957, 23.991], [-7.99, 9.213, 23.991], [-5.118, 15.316, 23.991], [-7.631, 16.034, 23.991], [-10.144, 16.752, 23.991], [-4.041, 8.854, 26.362], [-2.246, 10.649, 26.362], [-4.759, 11.367, 26.362], [-7.272, 12.085, 26.362], [-9.785, 12.803, 26.362], [-12.297, 13.521, 26.362], [-0.451, 12.444, 26.362], [-2.964, 13.162, 26.362], [-5.477, 13.88, 26.362], [-7.99, 14.598, 26.362], [-10.502, 15.316, 26.362], [-6.554, 9.572, 26.362], [-9.067, 10.29, 26.362], [-11.58, 11.008, 26.362], [-8.708, 17.11, 26.362]]}, "structure_relaxed_by_DFT": {"cell_angstrom": [[5.385, 5.385, 0.0], [-10.769, 5.385, 0.0], [0.0, 0.0, 31.862]], "elements": ["O", "O", "O", "O", "O", "O", "Sr", "Sr", "Sr", "Mo", "Mo", "Mo", "O", "O", "O", "O", "O", "O", "O", "O", "O", "O", "O", "O", "Sr", "Sr", "Sr", "Mo", "Mo", "Mo", "O", "O", "O", "O", "O", "O", "O", "O", "O", "O", "O", "O", "Sr", "Sr", "Sr", "Mo", "Mo", "Mo", "O", "O", "O", "O", "O", "O", "O", "O", "O", "O", "O", "O", "Sr", "Sr", "Sr", "Mo", "Mo", "Mo", "O", "O", "O", "O", "O", "O", "Zn", "Zn", "Zn", "Zn", "Zn", "Zn", "Zn", "Zn", "Zn", "Zn", "Zn", "Zn", "Zn", "Zn", "Zn", "Zn", "Zn", "Zn", "Zn", "Zn", "Zn", "Zn", "Zn", "Zn", "Zn", "Zn", "Zn", "Zn", "Zn", "Zn", "Zn", "Zn", "Zn", "Zn", "Zn", "Zn", "Zn", "Zn", "Zn", "Zn", "Zn", "Zn", "Zn", "Zn", "Zn", "Zn", "Zn", "Zn", "Zn", "Zn", "Zn", "Zn", "Zn", "Zn", "Zn", "Zn", "Zn", "Zn", "Zn", "Zn"], "positions_angstrom": [[-4.56, 9.26, 5.501], [0.824, 3.875, 5.501], [-4.56, 3.875, 5.501], [-0.823, 6.898, 5.5], [-6.207, 6.898, 5.5], [-0.823, 1.513, 5.5], [-8.075, 5.385, 6.461], [2.694, 5.385, 6.461], [-2.69, 5.385, 6.461], [-5.383, 8.078, 6.497], [0.002, 2.693, 6.497], [-5.383, 2.693, 6.497], [-6.678, 3.539, 7.417], [-6.678, 8.924, 7.417], [-1.293, 3.539, 7.417], [-4.088, 7.231, 7.415], [1.297, 1.846, 7.415], [1.297, 7.231, 7.415], [-1.266, 6.171, 8.418], [-6.651, 6.171, 8.418], [-1.266, 0.786, 8.418], [-4.116, 9.984, 8.419], [1.269, 4.599, 8.419], [-4.116, 4.599, 8.419], [-2.692, 8.077, 9.389], [-8.076, 8.077, 9.389], [-2.692, 2.692, 9.389], [-5.384, 5.384, 9.388], [-5.384, 10.769, 9.388], [0.001, 5.384, 9.388], [-6.14, 4.112, 10.367], [-6.14, 9.497, 10.367], [-0.756, 4.112, 10.367], [-4.629, 6.657, 10.367], [0.756, 1.272, 10.367], [0.756, 6.657, 10.367], [-1.923, 6.631, 11.39], [-7.314, 6.627, 11.426], [-1.942, 1.231, 11.406], [-3.448, 9.517, 11.428], [1.923, 4.135, 11.404], [-3.45, 4.134, 11.395], [-5.378, 8.077, 12.378], [-0.013, 2.675, 12.35], [0.008, 8.081, 12.354], [-2.685, 5.384, 12.387], [-8.072, 5.38, 12.428], [2.683, 5.373, 12.41], [-3.946, 6.184, 13.355], [-9.33, 6.194, 13.391], [1.429, 6.185, 13.38], [-6.812, 4.576, 13.398], [3.94, 4.555, 13.374], [-1.441, 4.571, 13.362], [-3.964, 8.948, 14.36], [1.348, 3.53, 14.279], [-4.009, 3.514, 14.334], [-1.366, 7.228, 14.289], [-6.779, 7.228, 14.359], [-1.404, 1.805, 14.295], [-5.304, 5.436, 15.371], [-10.846, 5.323, 15.392], [-0.024, 5.36, 15.362], [-2.606, 8.133, 15.214], [-8.162, 8.021, 15.193], [-2.704, 2.644, 15.202], [-3.373, 6.95, 16.246], [-8.991, 6.847, 16.189], [1.914, 6.824, 16.257], [-7.129, 3.904, 16.242], [3.325, 3.827, 16.284], [-1.897, 3.818, 16.213], [-5.535, 8.508, 19.009], [-3.739, 10.299, 19.005], [-6.26, 11.052, 19.029], [-8.748, 11.785, 18.537], [-11.277, 12.466, 18.988], [-13.804, 13.158, 18.973], [-1.943, 12.093, 18.97], [-4.431, 12.839, 18.903], [-6.953, 13.558, 18.972], [-9.494, 14.257, 19.005], [-12.027, 14.952, 18.605], [-8.004, 9.251, 18.61], [-5.119, 15.357, 18.991], [-7.682, 16.046, 18.952], [-10.228, 16.738, 19.015], [-4.071, 8.876, 21.362], [-2.268, 10.661, 21.348], [-4.784, 11.396, 21.344], [-7.312, 12.107, 21.346], [-9.808, 12.809, 21.32], [-12.326, 13.546, 21.346], [-0.492, 12.466, 21.361], [-2.995, 13.198, 21.318], [-5.499, 13.901, 21.343], [-8.019, 14.613, 21.352], [-10.542, 15.328, 21.359], [-6.596, 9.6, 21.345], [-9.084, 10.316, 21.347], [-11.604, 11.026, 21.339], [-8.738, 17.125, 21.336], [-5.503, 8.512, 23.677], [-3.708, 10.307, 23.677], [-6.221, 11.025, 23.677], [-8.734, 11.743, 23.677], [-11.247, 12.461, 23.677], [-13.76, 13.178, 23.677], [-1.914, 12.102, 23.677], [-4.426, 12.82, 23.677], [-6.939, 13.538, 23.677], [-9.452, 14.255, 23.677], [-11.965, 14.973, 23.677], [-8.016, 9.23, 23.677], [-5.144, 15.332, 23.677], [-7.657, 16.05, 23.677], [-10.17, 16.768, 23.677], [-4.068, 8.871, 26.047], [-2.273, 10.666, 26.047], [-4.786, 11.384, 26.047], [-7.298, 12.102, 26.047], [-9.811, 12.82, 26.047], [-12.324, 13.538, 26.047], [-0.478, 12.46, 26.047], [-2.991, 13.178, 26.047], [-5.504, 13.896, 26.047], [-8.016, 14.614, 26.047], [-10.529, 15.332, 26.047], [-6.58, 9.589, 26.047], [-9.093, 10.307, 26.047], [-11.606, 11.025, 26.047], [-8.734, 17.127, 26.047]]}, "run_times": ["search of a film's placings with PET-MAD (132 atoms): 189 s on 16 vCPUs (AMD EPYC).", "r²SCAN+rVV10 relaxation of a slab, 5 runs (60 to 132 atoms): 59 to 548 s each on 16 vCPUs (AMD EPYC).", "r²SCAN+rVV10 levels of a slab (132 atoms): 133 s on 16 vCPUs (AMD EPYC)."]}